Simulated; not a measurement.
{"formula": "Cs4HgAs2", "space_group": "R-3m", "property": "spin–orbit splittings at the band edges", "method": {"name": "r²SCAN with spin–orbit coupling", "program": "dft", "known_error": "In our tests on 11 semiconductors with no atom heavier than tellurium, r²SCAN's split-off energies were typically 5% under the measured ones (in Carrier and Wei, arXiv:cond-mat/0403409), while its gaps are usually too narrow, and its spin splittings have had only one test against measurement (Sakano et al., arXiv:1205.3005)."}, "notes": ["The bands, and so the gap, were made self-consistent with spin–orbit coupling, with no atom moved.", "The crystal has an inversion, which with time reversal keeps every level twofold, so no band's spins are split.", "Coordinates of k are in the reciprocal axes of the conventional cell.", "The remaining notes are on the crystal's structure and ground state.", "Without spin–orbit coupling, a narrow gap in r²SCAN+rVV10 of a compound of Sb, Te, Hg or Tl can be too wide as well as too narrow."], "structure": {"cell": {"a": 6.223, "c": 29.002}, "sites": [["Cs", "6c", 0, 0, 0.2076], ["Cs", "6c", 0, 0, 0.3796], ["Hg", "3a", 0, 0, 0], ["As", "6c", 0, 0, 0.0857]], "relaxed_in": "r²SCAN+rVV10", "starting_structure": "a calculated one, made by putting other elements into a structure from the Materials Project or the Crystallography Open Database and relaxing it with the learned potential PET-OMat"}, "values": {"r²SCAN_gap_without_the_coupling_eV": 1.0, "r²SCAN_gap_with_the_coupling_eV": 1.0, "valence_top_at": "zone-boundary point k = (0.5, 0, 0.5)", "conduction_bottom_at": "Γ", "valence_spin_splitting_meV": 0, "valence_spin_splitting_coefficient_α_eV_Å": 0, "conduction_spin_splitting_meV": 0, "conduction_spin_splitting_coefficient_α_eV_Å": 0}, "ground_state": {"method": "r²SCAN+rVV10", "program": "dft", "energy_above_hull_meV_per_atom": 0, "magnetic_order": "none"}, "notes_on_the_results": {"notes": ["Without the coupling, neither edge is a threefold level that lies clear of the other bands, so no split-off energy is given."]}, "run_times": {"this_property": ["r²SCAN single point, 2 runs (7 atoms): 10 s (32 k-points) and 21 s (108 k-points) on 4 vCPUs (Intel Xeon).", "r²SCAN single point with band energies, 2 runs (7 atoms, 32 k-points): 22 s (bands at 19 k-points) and 30 s (bands at 40 k-points) on 4 vCPUs (Intel Xeon).", "r²SCAN+SOC single point with band energies (7 atoms, 32 k-points, with a search for the band edges over many further k-points): 5 s on 16 vCPUs (AMD EPYC).", "Together these used 6.9 vCPU-minutes."]}}